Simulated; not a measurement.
{"formula": "Ca12Al14O33", "space_group": "I-4", "property": "Bader charges", "method": {"name": "r²SCAN, with Bader's analysis of the density", "program": "our DFT code", "known_error": "In our tests on over 100 crystals, our DFT code's and VASP's mean charges of an element differed by 0.01 e in the median, and by about 0.3 e at most, in perchlorates, where our DFT code's match a calculation with all the electrons."}, "notes": ["Sites are numbered by element in the order of the structure's list, and are given only where an element's atoms differ by 0.05 e or more.", "A Bader charge is not an oxidation state: in a salt it's usually smaller, and in an alloy it also counts how the atoms share the space.", "Our own script averages the atoms' charges, and gives any maximum of the density on a bond between two like atoms of a non-metal or metalloid to those atoms.", "The remaining notes are on the crystal's structure and ground state.", "The gap in r²SCAN is typically 20 to 30% too narrow, by our tests."], "structure": {"cell": {"a": 12.002, "c": 11.903}, "sites": [["Ca", "4e", 0, 0, 0.3213], ["Ca", "4f", 0, 0.5, 0.5144], ["Ca", "8g", 0.1113, 0.2468, 0.1227], ["Ca", "8g", 0.1352, 0.7543, 0.6232], ["Al", "2a", 0, 0, 0], ["Al", "2c", 0, 0.5, 0.25], ["Al", "8g", 0.0165, 0.7692, 0.8567], ["Al", "8g", 0.0181, 0.7304, 0.3925], ["Al", "8g", 0.1259, 0.2504, 0.6256], ["O", "2b", 0, 0, 0.5], ["O", "8g", 0.0353, 0.192, 0.7232], ["O", "8g", 0.0373, 0.308, 0.5249], ["O", "8g", 0.058, 0.5972, 0.3411], ["O", "8g", 0.0594, 0.8932, 0.9207], ["O", "8g", 0.0675, 0.3181, 0.9364], ["O", "8g", 0.0691, 0.1938, 0.3068], ["O", "8g", 0.1473, 0.7114, 0.816], ["O", "8g", 0.1534, 0.7797, 0.4273]], "relaxed_in": "r²SCAN", "starting_structure": "a calculated one from the Alexandria database"}, "values": {"mean_charges_e": {"Ca": 1.61, "Al": 2.56, "O": -1.67}, "charges_of_unlike_sites_e": {"Ca1": 1.57, "Ca2": 1.62, "Ca3": 1.62, "Ca4": 1.61, "O1": -1.45, "O2": -1.69, "O3": -1.69, "O4": -1.69, "O5": -1.7, "O6": -1.63, "O7": -1.63, "O8": -1.69, "O9": -1.69}, "mean_basin_volumes_Å3": {"Ca": 12.9, "Al": 3.5, "O": 18.6}}, "ground_state": {"method": "r²SCAN", "program": "our DFT code", "energy_above_hull_meV_per_atom": 17, "magnetic_order": "none"}, "notes_on_the_results": {"notes": ["The basins leave out 4% of the cell, where the density is under 0.001 electrons per bohr³."]}, "run_times": {"this_property": ["Our DFT code, r²SCAN single point with Bader charges (59 atoms, 45 k-points): 31 s on 16 vCPUs (AMD EPYC)."]}}